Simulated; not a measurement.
{"formula": "Y3NbO7", "space_group": "P-1", "property": "quasiparticle band gap", "method": {"name": "G₀W₀ from r²SCAN, without phonons or spin–orbit coupling, but for the values that name the coupling", "program": "dft", "known_error": "In our tests on 47 oxides of early transition metals, G₀W₀ from r²SCAN was nearly always too wide: by 0.3 eV on average against ten band gaps, and by 1.2 against 37 edges of absorption. With Ti, V or Cr that is probably partly because our basis is incomplete."}, "notes": ["For the gap with spin–orbit coupling, each band edge is moved as the coupling moves it in r²SCAN.", "Excitons absorb light below this gap: by some tens of meV in a covalent semiconductor, by up to several tenths of an eV in an oxide, and by 1 to 4 eV where molecular ions or separate groups, such as NO₂⁻ or VO₄³⁻, hold them.", "The DFT code gives the quasiparticle levels, and our own scripts extrapolate them in plane waves and k-points and interpolate them onto a denser mesh of k-points.", "Coordinates of k are in the reciprocal axes of the conventional cell."], "caution": "Some of these results are doubtful; see the notes after them.", "values": {"band_gap_eV": 5.0, "gap_type": "indirect, but nearly direct", "valence_top_at": "near k = (0.43, 0.29, −0.14)", "conduction_bottom_at": "zone-boundary point k = (0.5, 0, 0)", "least_direct_gap_eV": 5.06, "least_direct_gap_at": "near k = (0.24, −0.03, 0)", "numerical_error_eV": 0.08, "quasiparticle_weight_at_valence_top": 0.77, "quasiparticle_weight_at_conduction_bottom": 0.79, "gap_between_the_same_states_in_r²SCAN_eV": 3.45, "gap_between_the_same_states_with_bare_exchange_eV": 14.1, "band_gap_with_spin_orbit_eV": 4.99, "least_direct_gap_with_spin_orbit_eV": 5.05}, "structure": {"cell": {"a": 6.328, "b": 6.446, "c": 7.542, "alpha": 73.21, "beta": 89.73, "gamma": 82.41}, "sites": [["Y", "2i", 0.2639, 0.4577, 0.3912], ["Y", "2i", 0.2634, 0.4631, 0.8838], ["Y", "2i", 0.4546, 0.993, 0.2499], ["Nb", "1a", 0, 0, 0], ["Nb", "1b", 0, 0, 0.5], ["O", "2i", 0.0745, 0.6672, 0.6053], ["O", "2i", 0.0785, 0.6774, 0.0528], ["O", "2i", 0.0877, 0.9574, 0.2617], ["O", "2i", 0.2904, 0.0683, 0.5174], ["O", "2i", 0.2914, 0.0711, 0.9494], ["O", "2i", 0.4427, 0.3476, 0.1649], ["O", "2i", 0.4602, 0.3608, 0.6594]], "relaxed_in": "r²SCAN", "starting_structure": "a guess, made by putting other elements into another crystal's structure, and relaxing or resizing it with learned potentials"}, "ground_state": {"method": "r²SCAN", "program": "dft", "energy_above_hull_meV_per_atom": 7, "band_gap_eV": 3.41, "magnetic_order": "none"}, "notes_on_the_results": {"notes": ["Those differ slightly, which adds to the error of any difference between the runs, and can by itself fail a check.", "In r²SCAN the valence-band top is at Γ, where G₀W₀'s band is too near its own top to tell which is higher.", "On 18 k-points, with the screening and the empty bands cut off at 100 eV, G₀W₀'s gap is an unconverged 4.81 eV. Extrapolating the mesh, from 12 and 18 points, changes that by −0.04 eV. Extrapolating the basis, by runs with harder PAW files and cutoffs of up to 260 eV on a coarser mesh, and by a remainder that is fitted to higher cutoffs in small cells, changes it by +0.22 eV. An edge lies between the mesh's points, where the correction is interpolated. The numerical error is about ±0.08 eV, mostly from the basis.", "Spin–orbit coupling changes r²SCAN's gap by under 0.02 eV."]}, "run_times": {"this_property": ["G₀W₀@r²SCAN quasiparticle energies with their ground state, 2 runs (22 atoms, 750 bands, 100 eV screening cutoff): 25 s (12 k-points) and 48 s (18 k-points) on 16 vCPUs (AMD EPYC).", "G₀W₀@r²SCAN quasiparticle energies with their ground state (22 atoms, 2 k-points, 750 bands, 100 eV screening cutoff): 17 s on 4 vCPUs (AMD EPYC).", "G₀W₀@r²SCAN quasiparticle energies with their ground state, 2 runs (22 atoms, 2 k-points): 3.8 min (801 bands, 105 eV screening cutoff) and 12 min (1,492 bands, 165 eV screening cutoff) on 4 vCPUs (AMD EPYC).", "G₀W₀@r²SCAN quasiparticle energies with their ground state (22 atoms, 2 k-points, 2,865 bands, 260 eV screening cutoff): 14 min on 16 vCPUs (AMD EPYC).", "r²SCAN single point with band energies (22 atoms, 36 k-points, bands at 13 k-points): 9 s on 16 vCPUs (AMD EPYC).", "r²SCAN+SOC single point with band energies (22 atoms, 36 k-points, with a search for the band edges over many further k-points): 24 s on 16 vCPUs (AMD EPYC).", "Together these used 5.2 vCPU-hours."]}}